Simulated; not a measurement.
{"formula": "BaY2ZnO5", "space_group": "Pnma", "property": "the electronic and static permittivities, Born charges and optical vibrations at Γ", "method": {"name": "the dielectric response, starting from the crystal as relaxed in r²SCANh", "program": "our DFT code", "run_in": "r²SCANh", "by_quantity": ["birefringence: r²SCANh, of the electrons alone, at long wavelengths; in size", "refractive index: r²SCANh, of the electrons alone, at long wavelengths"], "in_general": "Perturbation theory gives the electronic permittivity and, except in most magnets, the Born charges. Where it can't take the ground state's functional, another stands in. Harmonic vibrations give the ions' part. Against measurements, r²SCAN's electronic permittivity was typically 5% off (HSE06's 2%), at worst 31% high or 66% low, and the top frequency 3%. Across 120 crystals, r²SCAN's static permittivity was typically 4% off below 20, and 21% above. Our DFT code gives the electrons' response and force constants. A repeat uses VASP. Our own scripts take slopes where runs give only forces or Berry phases, impose symmetry and sum rules, find the modes, and apply Gonze and Lee's formulas.", "caveats": ["Our DFT code calculated the response to a field and the vibrations at Γ by perturbation theory in r²SCANh, for the relaxed crystal. The force constants come from a coarser k-mesh than usual, and are corrected by the change that r²SCAN shows between the two. The field's k-mesh was a little too coarse. So the response is corrected by two thirds of the change that r²SCAN shows from that mesh to a converged one, since HSE06's electronic permittivity changed by about that share in our tests.", "Those differ slightly, which adds to the error of any difference between the runs, and can by itself fail a check."]}, "values": {"electronic_permittivity": 4.01, "static_permittivity": 18.6, "refractive_index": 2.003, "birefringence": 0.018, "lowest_optical_vibration_at_Γ_in_cm⁻¹": 60, "highest_vibration_at_Γ_without_the_longitudinal_shift_in_cm⁻¹": 612, "highest_vibration_at_Γ_with_the_longitudinal_shift_in_cm⁻¹": 614}, "structure": {"cell": {"a": 12.306, "b": 5.698, "c": 7.061}, "sites": [["Ba", "4c", 0.1004, 0.25, 0.0769], ["Y", "4c", 0.2079, 0.25, 0.6199], ["Y", "4c", 0.4256, 0.25, 0.8992], ["Zn", "4c", 0.3496, 0.25, 0.3089], ["O", "4c", 0.3993, 0.25, 0.5738], ["O", "8d", 0.0659, 0.503, 0.6658], ["O", "8d", 0.2249, 0.4983, 0.358]], "relaxed_in": "r²SCANh", "starting_structure": "a measured one from the Crystallography Open Database"}, "notes_on_the_results": {"notes": ["Our DFT code calculated the response to a field and the vibrations at Γ by perturbation theory in r²SCANh, for the relaxed crystal. The force constants come from a coarser k-mesh than usual, and are corrected by the change that r²SCAN shows between the two. The field's k-mesh was a little too coarse. So the response is corrected by two thirds of the change that r²SCAN shows from that mesh to a converged one, since HSE06's electronic permittivity changed by about that share in our tests. Uncorrected, its mean is 3.98.", "Electronic permittivity ε∞, with the ions held: 4.05 along a, 4.01 along b and 3.97 along c, with a mean of 4.01. Well below the gap and above the vibrations, the mean gives a refractive index of 2.003, and the birefringence is 0.018.", "Born charges in e, as means over directions, with their range over an element's sites: Ba +2.75, Y +3.67 to +3.77, Zn +2.09, O −2.48 to −2.42.", "Static permittivity, with the ions free and the cell held: 17.8 along a, 20.1 along b and 18.0 along c, with a mean of 18.6. Of the 14.6 that the ions add to the mean, 2.00 comes from the vibration at 310 cm⁻¹ (kinetic energy 55% O and 43% Y), 1.50 from that at 101 cm⁻¹ (50% Ba, 35% O and 12% Y) and 1.45 from that at 223 cm⁻¹ (92% O). The lowest vibration that adds 0.1 or more is at 76 cm⁻¹ (85% Ba and 12% Y), and adds 0.14. The polar vibrations' mean frequency, weighted by what each adds and taken over inverse squares, is 161 cm⁻¹.", "Optical vibrations at Γ, without the longitudinal shift, run from 60 to 612 cm⁻¹, and number 105. The lowest one's kinetic energy is 34% Y, 29% Ba, 25% O and 12% Zn, and the highest one's 99% O. With the field that a long polar wave brings, the highest frequency in any direction is 614 cm⁻¹, and that vibration's kinetic energy is 90% O."]}, "run_times": {"this_calculation": ["Our DFT code, r²SCANh DFPT Γ-point phonons with their ground state (36 atoms, 8 k-points): 78 min on 16 vCPUs (Intel Xeon).", "Our DFT code, r²SCAN DFPT Γ-point phonons with their ground state, 2 runs (36 atoms): 1.9 min (8 k-points) and 2.5 min (24 k-points) on 16 vCPUs (Intel Xeon).", "Our DFT code, r²SCANh single point (36 atoms, 6 k-points): 19 s on 16 vCPUs (Intel Xeon).", "Our DFT code, r²SCANh DFPT permittivity and Born charges with their ground state (36 atoms, 6 k-points): 6.5 min on 16 vCPUs (AMD EPYC).", "Our DFT code, r²SCAN DFPT permittivity and Born charges with their ground state (36 atoms, 6 k-points): 2.0 min on 16 vCPUs (Intel Xeon).", "Our DFT code, r²SCAN DFPT permittivity and Born charges with their ground state (36 atoms, 24 k-points, further k-points of its own for the field's response): 43 s on 16 vCPUs (Intel Xeon).", "Together these used 24 vCPU-hours."]}}